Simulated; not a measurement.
{"formula": "YAgSnS3", "space_group": "P2_1/m", "property": "effective masses", "method": {"name": "r²SCAN without spin–orbit coupling or phonons, as the bare bands' conductivity masses, averaged over each edge's carriers at 300 K", "program": "The DFT code and BoltzTraP2 26.3.1", "known_error": "In our tests against HSE06 with spin–orbit coupling, r²SCAN's mean masses were 8% off for the electrons of 12 semiconductors and 13% off for the holes of nine, which were mostly too light."}, "notes": ["A carrier's mass is the harmonic mean over directions.", "The distance to the next band is the least at one k-point, among the states within 0.1 eV of the edge.", "Coordinates of k are in the reciprocal axes of the conventional cell.", "The remaining notes are on the crystal's structure and ground state.", "r²SCAN puts Cu's and Ag's filled d levels too high, so such a compound's gap is typically 0.6 to 1.1 eV too narrow, and can close."], "structure": {"cell": {"a": 7.486, "b": 4.026, "c": 9.6, "beta": 104.78}, "sites": [["Ag", "2e", 0.1125, 0.25, 0.0844], ["Y", "2e", 0.7163, 0.25, 0.6482], ["Sn", "2e", 0.3183, 0.25, 0.8086], ["S", "2e", 0.0443, 0.25, 0.3266], ["S", "2e", 0.5581, 0.25, 0.3595], ["S", "2e", 0.6906, 0.25, 0.9469]], "relaxed_in": "r²SCAN", "starting_structure": "a calculated one from the Open Quantum Materials Database"}, "values": {"electron_mass_mₑ": 0.79, "electron_masses_by_direction_mₑ": {"along b": 0.58, "at 3° from a": 0.6, "at 3° from the normal to the ab plane": 2.4}, "electron_density_of_states_mass_mₑ": 0.78, "effective_density_of_conduction_states_at_300_K_per_cm3": 1.7e+19, "conduction_bottom_at": "zone-boundary point k = (0.5, 0, −0.5)", "distance_to_the_next_conduction_band_eV": 0.6, "hole_mass_mₑ": 0.8, "hole_masses_by_direction_mₑ": {"along b": 0.5, "at 17° from the normal to the bc plane": 1.1, "at 17° from c": 1.3}, "hole_density_of_states_mass_mₑ": 2.3, "effective_density_of_valence_states_at_300_K_per_cm3": 8.9e+19, "valence_top_at": "near k = (0.29, 0.1, −0.15)", "distance_to_the_next_valence_band_eV": 0.13}, "ground_state": {"method": "r²SCAN", "program": "dft", "energy_above_hull_meV_per_atom": 110, "magnetic_order": "none"}, "run_times": {"this_property": ["r²SCAN single point with band energies, 6 runs (12 atoms, 36 k-points): from 8 s (bands at 320 k-points) to 21 s (bands at 295 k-points) on 16 vCPUs, summing to 72 s.", "r²SCAN single point with band energies (12 atoms, 36 k-points, bands at 1 k-point): 14 s on 4 vCPUs (Intel Xeon).", "BoltzTraP2, band interpolation and Boltzmann transport (12 atoms, 4 bands, 782 irreducible k-points): 32 s on 4 vCPUs (AMD EPYC).", "Together these used 22 vCPU-minutes."]}}